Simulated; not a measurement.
{"formula": "TiNi2B4", "space_group": "Immm", "property": "plasma frequency and Fermi velocity", "method": {"name": "r²SCAN", "program": "The DFT code and BoltzTraP2 26.3.1", "known_error": "In our tests on 28 metals, its plasma frequencies missed the measured ones by 13% in the median and were mostly too high, most of all in the magnets Fe and FeSn, at 1.7 and 2.6 times the measured."}, "notes": ["BoltzTraP2 interpolated the bands from 1492 irreducible k-points. The sums over the Fermi surface are at 300 K, without spin–orbit coupling. The plasma frequency is Drude's, unscreened. All electrons are taken to have one mean free path λ, which isn't calculated. Correlations that make electrons heavier are left out."], "values": {"plasma_frequency_eV": 3.16, "rms_fermi_velocity_1e5_m_per_s": 2.86, "resistivity_times_mean_free_path_1e-16_ohm_m2": 17.0, "lowest_plasma_frequency_eV": 2.68, "highest_plasma_frequency_eV": 3.39, "resistivity_times_mean_free_path_along_best_axis_1e-16_ohm_m2": 13.6, "resistivity_times_mean_free_path_along_worst_axis_1e-16_ohm_m2": 23.4}, "structure": {"cell": {"a": 2.985, "b": 3.099, "c": 12.389}, "sites": [["Ti", "2a", 0, 0, 0], ["Ni", "4j", 0.5, 0, 0.1889], ["B", "4i", 0, 0, 0.4295], ["B", "4j", 0.5, 0, 0.3549]], "relaxed_in": "r²SCAN", "starting_structure": "a calculated one from the Alexandria database"}, "ground_state": {"method": "r²SCAN", "program": "dft", "energy_above_hull_meV_per_atom": 39, "magnetic_order": "none"}, "notes_on_the_results": {"notes": ["The plasma frequency is 3.39 eV along b, 3.35 along c and 2.68 along a, with a root mean square of 3.16. On their own k-mesh, these sums have 0.38 states per eV and atom at the Fermi level.", "The resistivity times λ is 13.6 × 10⁻¹⁶ Ω m² along b, 16.5 along c and 23.4 along a, with a harmonic mean of 17.0."]}, "run_times": {"this_property": ["r²SCAN single point with band energies, 3 runs (7 atoms, 800 k-points): from 8 s (bands at 214 k-points) to 17 s (bands at 320 k-points) on 4 vCPUs (AMD EPYC), summing to 34 s.", "r²SCAN single point with band energies, 2 runs (7 atoms, 800 k-points): 6 s (bands at 605 k-points) and 12 s (bands at 1,492 k-points) on 16 vCPUs (AMD EPYC).", "BoltzTraP2, band interpolation and Boltzmann transport, 3 runs (7 atoms): from 5 s (3 bands, 214 irreducible k-points) to 16 s (4 bands, 1,492 irreducible k-points) on 4 vCPUs (AMD EPYC), summing to 29 s.", "Together these used 9.0 vCPU-minutes."]}}